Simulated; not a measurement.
{"formula": "CsTlPbS2", "space_group": "C2/m", "property": "effective masses", "method": {"name": "r²SCAN+rVV10 without spin–orbit coupling or phonons, as the bare bands' conductivity masses, averaged over each edge's carriers at 300 K", "program": "The DFT code and BoltzTraP2 26.3.1", "known_error": "Without spin–orbit coupling, masses in compounds of Tl, Pb, Bi, Po or At can be far off, and in our tests on two lead chalcogenides were about four times the measured ones or more."}, "notes": ["A carrier's mass is the harmonic mean over directions.", "The distance to the next band is the least at one k-point, among the states within 0.1 eV of the edge.", "Spin–orbit coupling on its heavy atoms can change the masses markedly.", "Coordinates of k are in the reciprocal axes of the conventional cell.", "The remaining notes are on the crystal's structure and ground state.", "Without spin–orbit coupling, the gap in r²SCAN+rVV10 of a compound of Pb, Bi or Po can be far wider than the real one, as it is in PbTe and Bi₂Te₃.", "With spin–orbit coupling a gap in r²SCAN+rVV10 is usually too narrow, so it needn't be nearer the real one than the gap without."], "structure": {"cell": {"a": 17.081, "b": 5.138, "c": 9.149, "beta": 122.24}, "sites": [["Cs", "4i", 0.1276, 0, 0.4598], ["Tl", "4i", 0.2422, 0, 0.1817], ["Pb", "4i", 0.445, 0, 0.1353], ["S", "4i", 0.1235, 0, 0.8357], ["S", "4i", 0.3674, 0, 0.7983]], "relaxed_in": "r²SCAN+rVV10", "starting_structure": "a calculated one from the Alexandria database"}, "values": {"electron_mass_mₑ": 0.48, "electron_masses_by_direction_mₑ": {"at 2° from the normal to the ab plane": 0.21, "at 2° from a": 0.97, "along b": 1.9}, "electron_density_of_states_mass_mₑ": 0.73, "effective_density_of_conduction_states_at_300_K_per_cm3": 1.6e+19, "conduction_bottom_at": "zone-boundary point k = (0, 0, 0.5)", "distance_to_the_next_conduction_band_eV": 0.14, "hole_mass_mₑ": 1.4, "hole_masses_by_direction_mₑ": {"along b": 0.55, "at 5° from a": 3.0, "at 5° from the normal to the ab plane": 29}, "hole_density_of_states_mass_mₑ": 5.1, "effective_density_of_valence_states_at_300_K_per_cm3": 2.9e+20, "valence_top_at": "near k = (0.71, 0.48, −0.38)", "distance_to_the_next_valence_band_eV": 0.18}, "ground_state": {"method": "r²SCAN+rVV10", "program": "dft", "energy_above_hull_meV_per_atom": 65, "magnetic_order": "none"}, "run_times": {"this_property": ["r²SCAN+rVV10 single point with band energies, 6 runs (10 atoms, 36 k-points): from 4 s (bands at 55 k-points) to 28 s (bands at 272 k-points) on 16 vCPUs, summing to 98 s.", "r²SCAN+rVV10 single point with band energies (10 atoms, 36 k-points, bands at 1 k-point): 13 s on 4 vCPUs (Intel Xeon).", "BoltzTraP2, band interpolation and Boltzmann transport (10 atoms, 4 bands, 740 irreducible k-points): 25 s on 4 vCPUs (AMD EPYC).", "Together these used 29 vCPU-minutes."]}}